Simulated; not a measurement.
{"formula": "Ag3PSe4", "space_group": "Pmn2_1", "property": "surface energy and band edges", "of": {"face": "(1 0 0)", "termination": "Se, with Ag at 0.16 Å beneath it as cut"}, "method": {"name": "r²SCAN on a slab", "program": "dft"}, "notes": ["The cut breaks 12.2 Ag–Se (2.64 to 2.77 Å) bonds per nm², for the two new faces together.", "The slab is bare and stoichiometric. A learned potential (PET-OMat) chose its cut and starting positions, from which r²SCAN relaxed it, with its middle held.", "The remaining notes are on the crystal's structure and ground state.", "r²SCAN puts Cu's and Ag's filled d levels too high, so such a compound's gap is typically 0.6 to 1.1 eV too narrow, and can close."], "caution": "Some of these results are doubtful; see the notes after them.", "structure": {"cell": {"a": 7.957, "b": 7.346, "c": 6.675}, "sites": [["Ag", "2a", 0, 0.1626, 0], ["Ag", "4b", 0.2045, 0.2793, 0.3771], ["P", "2a", 0, 0.7986, 0.4069], ["Se", "2a", 0, 0.0644, 0.5688], ["Se", "2a", 0, 0.811, 0.0736], ["Se", "4b", 0.225, 0.6372, 0.5024]], "relaxed_in": "r²SCAN", "starting_structure": "a calculated one from the Materials Project", "slab": {"atoms": 32, "thickness_A": 15.9, "surface_cell": {"a": 6.67, "b": 7.35, "gamma": 90.0}}}, "values": {"surface_energy_J_per_m2": null, "ionisation_energy_eV": null, "electron_affinity_eV": null}, "ground_state": {"method": "r²SCAN", "program": "dft", "energy_above_hull_meV_per_atom": 2, "magnetic_order": "none"}, "notes_on_the_results": {"notes": ["More than 3.5 Å below the face, neighbouring atoms move 0.5 Å against each other as the slab relaxes, so it may no longer be a piece of this crystal. So its figures are unreliable, and none is given as a value.", "The remaining notes are on the crystal's structure and ground state.", "The crystal's relaxation moved far from the starting structure."], "on_the_method": {"known_error": "None applies, since it gives no value."}}, "run_times": {"this_property": ["The learned potential PET-OMat, first guess at the structure, which DFT may not use (16 atoms): 11 s on 4 vCPUs (Intel Xeon).", "The learned potential PET-OMat, screening and relaxations of candidate slabs, 3 runs (at most 128 atoms): from 57 s (1 face) to 6.2 min (12 faces) on 16 vCPUs (AMD EPYC), summing to 8.5 min.", "r²SCAN relaxation in a fixed cell, 5 runs (12 k-points, cell with vacuum): from 2.8 min (32 atoms, 6 steps) to 15 min (48 atoms, 8 steps) on 16 vCPUs, summing to 34 min.", "r²SCAN single point, 5 runs (cell with vacuum): from 38 s (32 atoms, 15 k-points) to 4.6 min (48 atoms, 15 k-points) on 16 vCPUs, summing to 9.3 min.", "r²SCAN single point, 4 runs: from 69 s (16 atoms, 100 k-points) to 3.9 min (32 atoms, 9 k-points, cell with vacuum) on 4 vCPUs (Intel Xeon), summing to 7.7 min.", "r²SCAN single point with band energies, 2 runs (48 atoms, cell with vacuum): 3.8 min (15 k-points, bands at 14 k-points) and 4.3 min (20 k-points, bands at 16 k-points) on 16 vCPUs (AMD EPYC).", "r²SCAN single point with band energies (16 atoms, 54 k-points, bands at 1 k-point): 51 s on 4 vCPUs (Intel Xeon).", "HSE06 single point with band energies (16 atoms, 54 k-points, bands at 1 k-point): 7.9 min on 16 vCPUs (AMD EPYC).", "HSE06 single point (32 atoms, 9 k-points, cell with vacuum): 7.2 min on 16 vCPUs (AMD EPYC).", "Together these used 21 vCPU-hours.", "These runs were for 3 cuts of its faces together."]}}